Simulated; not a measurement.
{"formula": "Ag2Sc2SnS6", "space_group": "C2/m", "property": "spin–orbit splittings at the band edges", "method": {"name": "r²SCAN with spin–orbit coupling", "program": "dft", "known_error": "In our tests on 11 semiconductors with no atom heavier than tellurium, r²SCAN's split-off energies were typically 5% under the measured ones (in Carrier and Wei, arXiv:cond-mat/0403409), while its gaps are usually too narrow, and its spin splittings have had only one test against measurement (Sakano et al., arXiv:1205.3005)."}, "notes": ["The bands, and so the gap, were made self-consistent with spin–orbit coupling, with no atom moved.", "The crystal has an inversion, which with time reversal keeps every level twofold, so no band's spins are split.", "Coordinates of k are in the reciprocal axes of the conventional cell.", "The remaining notes are on the crystal's structure and ground state.", "r²SCAN puts Cu's and Ag's filled d levels too high, so such a compound's gap is typically 0.6 to 1.1 eV too narrow, and can close."], "structure": {"cell": {"a": 6.446, "b": 11.225, "c": 6.67, "beta": 102.64}, "sites": [["Ag", "4g", 0, 0.1522, 0], ["Sc", "4h", 0, 0.3336, 0.5], ["Sn", "2c", 0, 0, 0.5], ["S", "4i", 0.2766, 0, 0.2798], ["S", "8j", 0.2142, 0.1662, 0.7221]], "relaxed_in": "r²SCAN", "starting_structure": "a calculated one from the Alexandria database"}, "values": {"r²SCAN_gap_without_the_coupling_eV": 0.91, "r²SCAN_gap_with_the_coupling_eV": 0.91, "valence_top_at": "zone-boundary point k = (0.5, 0.5, 0)", "conduction_bottom_at": "near k = (0.62, 0, −0.46)", "valence_spin_splitting_meV": 0, "valence_spin_splitting_coefficient_α_eV_Å": 0, "conduction_spin_splitting_meV": 0, "conduction_spin_splitting_coefficient_α_eV_Å": 0}, "ground_state": {"method": "r²SCAN", "program": "dft", "energy_above_hull_meV_per_atom": 34, "magnetic_order": "none"}, "notes_on_the_results": {"notes": ["Without the coupling, neither edge is a threefold level that lies clear of the other bands, so no split-off energy is given."]}, "run_times": {"this_property": ["r²SCAN+SOC single point with band energies (11 atoms, 80 k-points, with a search for the band edges over many further k-points): 20 s on 16 vCPUs (AMD EPYC)."]}}